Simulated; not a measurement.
{"formula": "Ba3WO6", "space_group": "P-1", "property": "spin–orbit splittings at the band edges", "method": {"name": "r²SCAN with spin–orbit coupling", "program": "dft", "known_error": "In our tests on 11 semiconductors with no atom heavier than tellurium, r²SCAN's split-off energies were typically 5% under the measured ones (in Carrier and Wei, arXiv:cond-mat/0403409), while its gaps are usually too narrow, and its spin splittings have had only one test against measurement (Sakano et al., arXiv:1205.3005)."}, "notes": ["The bands, and so the gap, were made self-consistent with spin–orbit coupling, with no atom moved.", "The crystal has an inversion, which with time reversal keeps every level twofold, so no band's spins are split.", "Coordinates of k are in the reciprocal axes of the conventional cell.", "The remaining notes are on the crystal's structure and ground state.", "In a wide-gap oxide of Ti, V, Nb, Ta, Mo or W, the gap in r²SCAN is typically 0 to 15% below the measured edge of absorption, by our tests."], "structure": {"cell": {"a": 6.063, "b": 6.541, "c": 8.785, "alpha": 86.46, "beta": 90.06, "gamma": 89.73}, "sites": [["Ba", "2i", 0.2462, 0.2945, 0.2423], ["Ba", "2i", 0.2461, 0.7775, 0.4989], ["Ba", "2i", 0.2488, 0.8219, 0.0348], ["W", "2i", 0.2542, 0.2224, 0.7358], ["O", "2i", 0.0043, 0.0321, 0.729], ["O", "2i", 0.0692, 0.4481, 0.686], ["O", "2i", 0.1975, 0.2331, 0.9531], ["O", "2i", 0.3076, 0.1777, 0.5255], ["O", "2i", 0.4428, 0.9771, 0.7911], ["O", "2i", 0.4831, 0.6198, 0.257]], "relaxed_in": "r²SCAN", "starting_structure": "a calculated one from the Alexandria database"}, "values": {"r²SCAN_gap_without_the_coupling_eV": 3.3, "r²SCAN_gap_with_the_coupling_eV": 3.28, "valence_top_at": "near k = (0, 0.46, 0.46)", "conduction_bottom_at": "Γ", "valence_spin_splitting_meV": 0, "valence_spin_splitting_coefficient_α_eV_Å": 0, "conduction_spin_splitting_meV": 0, "conduction_spin_splitting_coefficient_α_eV_Å": 0}, "ground_state": {"method": "r²SCAN", "program": "dft", "energy_above_hull_meV_per_atom": 37, "magnetic_order": "none"}, "notes_on_the_results": {"notes": ["Without the coupling, neither edge is a threefold level that lies clear of the other bands, so no split-off energy is given.", "The remaining notes are on the crystal's structure and ground state.", "The crystal lies 37 meV per atom above another structure of this formula, one built by analogy with a form of Sr₃WO₆, in space group P1."]}, "run_times": {"this_property": ["r²SCAN+SOC single point with band energies (20 atoms, 32 k-points, with a search for the band edges over many further k-points): 32 s on 16 vCPUs (AMD EPYC)."]}}